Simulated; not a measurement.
{"formula": "BaSb2B2O7", "space_group": "R32", "property": "point defect", "of": {"defect": "Te on Sb's site"}, "method": {"name": "DD-RSH-CAM supercell at one k-point, with the atoms held where r²SCAN left them after a search in PBEsol, and corrected for its size", "program": "VASP 6.6.1, with our DFT code for the band gap and the permittivities, and pydefect 0.10.1 for the correction", "known_error": "Seventeen donors' levels were 0.19 eV from measured ones on average, but the six deeper than 0.1 eV were 0.4 off and the worst 1.7."}, "notes": ["Charges from +1 to −1 were calculated, in a supercell of 72 atoms whose images lie 10.2 Å apart. There, at one mean-value k-point, away from Γ, VASP relaxed eight defect structures with PBEsol, and then, with r²SCAN, the best at each charge that the defect held. A relaxation stops, often at its first step in the second functional, once it is predicted to gain under 4 meV more in the first or 8 meV in the second, and that gain is counted. One that runs out of steps may have up to 50 meV left. The size correction (after Kumagai and Oba) uses a static permittivity of 12.1 to 14.1 by axis.", "VASP then ran DD-RSH-CAM on four of the defect's structures and on the perfect cell, with the atoms held. Those are the states that were stable in r²SCAN or might become so, and the hybrid hasn't tested any other charge. The valence-band top is the perfect cell's highest level, moved by r²SCAN's step from its k-point to the true top, and the gap of 4.5 eV is DD-RSH-CAM's by our DFT code. These values leave out spin–orbit coupling, which hardly changes the ground state's gap. DD-RSH-CAM's share of exact exchange falls from 100% at short range to 25% at long range, which is the inverse of the crystal's electronic permittivity, and is half way between at 0.4 Å.", "Only the nearest neighbours are listed, so longer bonds may be left out.", "The remaining notes are on the crystal's structure and ground state.", "The gap in r²SCAN is typically 20 to 30% too narrow, by our tests."], "caution": "Some of these results are doubtful; see the notes after them.", "values": {"host_band_gap_eV": 4.53, "stable_charges": [1, 0, -1], "transition_levels": [{"charges": "+1/0", "above_valence_band_eV": 3.81, "below_conduction_band_eV": 0.72}, {"charges": "0/-1", "above_valence_band_eV": 3.97, "below_conduction_band_eV": 0.56}]}, "structure": {"cell": {"a": 5.102, "c": 22.035}, "sites": [["Ba", "3a", 0, 0, 0], ["Sb", "6c", 0, 0, 0.209], ["B", "6c", 0, 0, 0.4337], ["O", "3b", 0, 0, 0.5], ["O", "18f", 0.0282, 0.5672, 0.0749]], "relaxed_in": "r²SCAN", "starting_structure": "a calculated one, made by putting other elements into a structure from the Materials Project or the Crystallography Open Database and relaxing it with the learned potential PET-OMat"}, "ground_state": {"method": "r²SCAN", "program": "our DFT code", "energy_above_hull_meV_per_atom": 8, "magnetic_order": "none"}, "notes_on_the_results": {"notes": ["As the Fermi level rises through the gap, the defect's charge goes from +1 to 0, then −1. (+1/0) lies 3.81 eV above the valence-band top and 0.72 eV below the conduction-band bottom. (0/−1) lies 3.97 eV above the valence-band top and 0.56 eV below the conduction-band bottom.", "Counting from the valence-band top, the study from r²SCAN's energies, in HSE06's gap of 3.6 eV, has (+1/0) at 2.47 eV; (0/−1) unsettled at 3.29 eV. That puts (+1/0) 1.12 eV below HSE06's conduction-band bottom. That study's energy at a charge of 0 isn't plain r²SCAN's, whose self-interaction tends to spread a carrier. The trapped electron's energy is taken from its orbital, as calculated in the same structure without that carrier. Not all of that study's levels are settled.", "At a charge of +1, it has 3 O at 1.88 Å, where Sb had 3 O at 1.95 Å. At a charge of 0, with one unpaired electron and 44% of the atoms' spin on one Te, it has 3 O at 1.91 to 2.00 Å, where Sb had 3 O at 1.95 Å. At a charge of −1, it has 3 O at 1.95 to 2.26 Å, where Sb had 3 O at 1.95 Å, and lies 0.4 Å off the site.", "At a charge of +1, DD-RSH-CAM leaves a force of 1.6 eV/Å, net of any in the perfect cell, on an atom, so that state might gain up to some tenths of an eV by relaxing. With self-interaction taken out, the study in r²SCAN traps an electron 1.12 eV from the conduction-band bottom, at a charge of 0. Methods can differ by half an eV or more on such a carrier, even on one structure.", "The charge 0 is stable by only 0.08 eV, which is within this method's error, so it may not be stable at all. In our tests on nine oxides of Zn, Cd or main-group metals, DD-RSH-CAM's gap was always wider than the measured one, by 0.7 eV on average. So this gap may be too wide, and levels may lie nearer one edge or both than is given."]}, "run_times": {"this_property": ["Our DFT code, r²SCAN DFPT permittivity and Born charges with their ground state (12 atoms, 64 k-points, further k-points of its own for the field's response): 10 s on 16 vCPUs (AMD EPYC).", "Our DFT code, RPA@r²SCAN dielectric matrix at one q-point with its ground state (12 atoms, 4 k-points, 691 empty bands, 150 eV screening cutoff): 8 s on 16 vCPUs (Intel Xeon).", "Our DFT code, DD-RSH-CAM single point (12 atoms, 64 k-points): 21 s on 16 vCPUs (Intel Xeon).", "Our DFT code, DD-RSH-CAM's screened stand-in single point with band energies (12 atoms, 64 k-points, bands at 4 k-points): 66 s on 16 vCPUs (Intel Xeon).", "Our DFT code, r²SCAN single point (12 atoms, 64 k-points): 6 s on 4 vCPUs (AMD EPYC).", "Our DFT code, HSE06 single point with band energies (12 atoms, 64 k-points, bands at 4 k-points): 79 s on 16 vCPUs (Intel Xeon).", "Our DFT code, r²SCAN single point with band energies (12 atoms, 108 k-points, bands at 4 k-points): 10 s on 4 vCPUs (Intel Xeon).", "Our DFT code, r²SCAN DFPT Γ-point phonons, permittivity and Born charges with their ground state (12 atoms, 64 k-points, further k-points of its own for the field's response): 96 s on 4 vCPUs (Intel Xeon Platinum 8175M).", "Our DFT code, r²SCAN DFPT Γ-point phonons with their ground state (12 atoms, 196 k-points): 26 s on 16 vCPUs (Intel Xeon).", "pydefect, finite-size charge corrections, 16 runs: 2 to 3 s each on 4 vCPUs, summing to 36 s.", "Its runs, timed or not, include those on the perfect crystal, and the semilocal search for the defect's structures."]}}